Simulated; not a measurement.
{"formula": "Sr2Ca(AsO4)2", "space_group": "R-3m", "property": "Seebeck coefficient against doping and temperature", "of": {"carriers": "holes"}, "method": {"name": "Boltzmann equation at a constant relaxation time, on r²SCAN's bands with spin–orbit coupling", "program": "The DFT code and BoltzTraP2 26.3.1", "known_error": "In our only tests with gaps over 1 eV in r²SCAN, on three oxides and TiCoSb, whose gaps reach 2.2 eV, it fell short of all 14 measured coefficients, typically by a third."}, "notes": ["BoltzTraP2 interpolated the bands from 98 k-points that symmetry leaves distinct, and misses further points near the edges by about 1 meV.", "Each mass is that of one parabolic band with as many holes and the same conductivity or Seebeck coefficient.", "The values without an axis are for grains of all orientations side by side.", "While one sign of carrier conducts, the coefficient depends on how the relaxation time changes with energy, and not on its length. The second set of values has scattering in proportion to the density of states, which in doped crystals missed measurements by more, nearly always falling short, and sometimes had the wrong sign.", "Doping only moves the Fermi level in the static crystal's bands, which is crude at 10²¹ per cm³. Phonon drag and polarons are left out, and whether the crystal can be so doped or so heated isn't calculated.", "The remaining notes are on the crystal's structure and ground state.", "The gap in r²SCAN is typically 20 to 30% too narrow, by our tests."], "caution": "Some of these results are doubtful; see the notes after them.", "structure": {"cell": {"a": 5.554, "c": 19.77}, "sites": [["Sr", "6c", 0, 0, 0.2015], ["Ca", "3a", 0, 0, 0], ["As", "6c", 0, 0, 0.4035], ["O", "6c", 0, 0, 0.3193], ["O", "18h", 0.1669, 0.8331, 0.0982]], "relaxed_in": "r²SCAN", "starting_structure": "a calculated one, made by putting other elements into a structure from the Materials Project or the Crystallography Open Database and relaxing it with the learned potential PET-OMat"}, "values": {"net_doping_per_cm3": [1e+18, 1e+19, 1e+20, 1e+21], "seebeck_coefficient_microvolt_per_K": {"300 K": [722, 524, 328, 152], "600 K": [815, 617, 419, 227], "900 K": [862, 664, 466, 270]}, "seebeck_coefficient_with_scattering_by_density_of_states_microvolt_per_K": {"300 K": [645, 447, 255, 89], "600 K": [747, 549, 352, 164], "900 K": [805, 607, 409, 215]}, "seebeck_coefficient_by_axis_microvolt_per_K": {"a": {"300 K": [746, 548, 352, 174], "600 K": [833, 634, 436, 241], "900 K": [877, 678, 480, 283]}, "c": {"300 K": [704, 505, 309, 132], "600 K": [797, 598, 401, 210], "900 K": [845, 646, 448, 253]}}, "conductivity_over_relaxation_time_1e18_per_ohm_m_s": {"300 K": [0.0077, 0.077, 0.76, 7.0], "600 K": [0.0059, 0.059, 0.58, 5.5], "900 K": [0.0045, 0.045, 0.45, 4.3]}, "conductivity_over_relaxation_time_by_axis_1e18_per_ohm_m_s": {"a": {"300 K": [0.0049, 0.049, 0.49, 5.0], "600 K": [0.0045, 0.045, 0.45, 4.4], "900 K": [0.0037, 0.037, 0.37, 3.6]}, "c": {"300 K": [0.013, 0.13, 1.3, 11], "600 K": [0.0086, 0.086, 0.85, 7.7], "900 K": [0.0061, 0.061, 0.6, 5.7]}}, "fermi_level_below_the_valence_band_top_eV": {"300 K": [-0.15, -0.09, -0.03, 0.05], "600 K": [-0.37, -0.25, -0.13, 0.0], "900 K": [-0.61, -0.43, -0.25, -0.07]}, "conductivity_mass_in_electron_masses": {"300 K": [3.7, 3.7, 3.7, 4.0], "600 K": [4.8, 4.8, 4.8, 5.1], "900 K": [6.3, 6.3, 6.3, 6.6]}, "seebeck_mass_in_electron_masses": {"300 K": [5.9, 5.9, 5.9, 6.2], "600 K": [6.0, 6.0, 6.0, 6.0], "900 K": [5.8, 5.8, 5.8, 5.7]}, "highest_power_factor_over_relaxation_time_1e10_W_per_m_K2_s": {"300 K": 16, "600 K": 28, "900 K": 31}, "doping_at_that_power_factor_per_cm3": {"300 K": 1e+21, "600 K": 1e+21, "900 K": 1e+21}, "seebeck_coefficient_at_that_power_factor_microvolt_per_K": {"300 K": 152, "600 K": 227, "900 K": 270}, "gap_of_these_bands_eV": 5.04}, "ground_state": {"method": "r²SCAN", "program": "dft", "energy_above_hull_meV_per_atom": 18, "magnetic_order": "none"}, "notes_on_the_results": {"notes": ["The bands have a gap of 5.04 eV, against a gap of 5.04 eV without spin–orbit coupling.", "Within 0.3 eV of their top, the valence bands have maxima at the zone-boundary point k = (0, 0, 1.5) (one valley), at the zone-boundary point k = (0, 0, 1.5) (one valley, 0.02 eV lower), at the zone-boundary point k = (0, 0, 1.5) (one valley, 0.10 eV lower), at the zone-boundary point k = (0, 0.5, 1) (3 valleys, 0.18 eV lower) and further off at other points. Here k is in the reciprocal axes of the conventional cell. Valleys with a barrier of under 15 meV between them count as one.", "The highest power factor is sought among the dopings of 10¹⁷ to 10²¹ per cm³ that give the coefficient the carriers' own sign, and leave the Fermi level within 0.5 eV of the gap. At 300, 600 and 900 K it is still rising at one of those limits."]}, "run_times": {"this_property": ["r²SCAN+SOC single point with band energies, 3 runs (13 atoms, 4×4×4 k-mesh): from 8 s (bands at 22 k-points) to 31 s (bands at 84 k-points) on 16 vCPUs (Intel Xeon), summing to 53 s.", "BoltzTraP2, band interpolation and Boltzmann transport (13 atoms, 11 bands, 98 irreducible k-points): 6 s on 4 vCPUs (Intel Xeon).", "BoltzTraP2, band interpolation and search for valleys (13 atoms, 11 bands, 98 irreducible k-points): 3 s on 4 vCPUs (Intel Xeon).", "Together these used 15 vCPU-minutes."]}}